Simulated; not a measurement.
{"formula": "YPdAu2", "space_group": "Fmmm", "property": "relaxed structure and formation energy", "method": {"name": "r²SCAN", "program": "dft", "known_error": "On alloys and other crystals with few anions or none in our tests, it missed measured formation enthalpies by 0.05 eV per atom and volumes by 1.5% on average. Its competing phases and elements may have used any of our builds. Put on one zero, their energies agreed within 0.13 meV per atom in nine of ten, but about one magnetic run in fifty ended in another state."}, "notes": ["A learned potential took the relaxation's first steps, and DFT finished it. No distortion of lower symmetry was looked for, except any that an order of spins or orbitals brings, so the crystal may be unstable against one.", "The values with spin–orbit coupling rest on a further run, with no atom moved. All the others leave it out.", "The hull is built from a list of measured and predicted phases of these elements, in the same method. Most of those were relaxed by a learned potential and then loosely by DFT, which in a few left the potential's cell as it was.", "In our tests the cohesive energies of 22 transition metals missed by 0.4 eV per atom on average, and a compound carries its elements' errors in proportion.", "The states at the Fermi level are averaged over about 0.1 eV.", "The formation energy is relative to hcp Y (ferromagnetic in r²SCAN, unlike the real metal; the moments lower that metal by about 40 meV per Y atom), fcc Pd (ferromagnetic in r²SCAN, unlike the real metal; the moments lower that metal by about 10 meV per Pd atom) and fcc Au.", "Our list of phases has no other structure of this formula, so none was compared."], "values": {"formation_energy_eV_per_atom": -0.791, "energy_above_hull_meV_per_atom": 27, "cohesive_energy_eV_per_atom": 4.56, "band_gap_eV": 0.0, "states_at_fermi_level_per_eV_per_atom": 0.33, "unenhanced_sommerfeld_coefficient_mJ_per_K2_per_mol_of_atoms": 0.77, "density_g_per_cm3": 13.02, "volume_Å3_per_atom": 18.79, "magnetic_order": "none", "formation_energy_with_spin_orbit_eV_per_atom": -0.8, "band_gap_with_spin_orbit_eV": 0.0, "states_at_fermi_level_with_spin_orbit_per_eV_per_atom": 0.34, "dimensions_of_bonding": 3, "is_polar": false, "nearest_neighbours_Å": {"Au–Au": 2.83, "Y–Pd": 2.83}, "neighbours": {"Y": "4 Pd (2 at 2.83 and 2 at 3.04 Å) and 8 Au at 3.02 Å [cuboctahedron]", "Pd": "4 Y (2 at 2.83 and 2 at 3.04 Å) and 8 Au at 3.02 Å [cuboctahedron]", "Au": "4 Au (2 at 2.83 and 2 at 3.04 Å), 4 Pd at 3.02 Å and 4 Y at 3.02 Å [cuboctahedron]"}, "lowest_mixture_of_other_formulas": [{"formula": "YAu3", "space_group": "Pmmn", "share_of_atoms": 0.6, "formation_energy_eV_per_atom": -0.759, "structure_is_from": "the Materials Project"}, {"formula": "Y2Pd5Au", "space_group": "Pbam", "share_of_atoms": 0.4, "formation_energy_eV_per_atom": -0.907, "structure_is_from": "Alexandria"}], "energy_above_that_mixture_meV_per_atom": 27}, "structure": {"cell": {"a": 5.656, "b": 6.074, "c": 8.753}, "sites": [["Y", "4a", 0, 0, 0], ["Pd", "4b", 0, 0, 0.5], ["Au", "8f", 0.25, 0.25, 0.25]], "relaxed_in": "r²SCAN", "before_relaxation": {"source": "a calculated one from the Alexandria database", "space_group": "Fmmm", "cell": {"a": 5.71, "b": 6.142, "c": 8.795}, "sites": [["Y", "4a", 0, 0, 0], ["Pd", "4b", 0, 0, 0.5], ["Au", "8f", 0.25, 0.25, 0.25]]}}, "notes_on_the_results": {"notes": ["No lower state came from starting with parallel spins."]}, "run_times": {"relaxation_and_ground_state": ["The learned potential PET-MAD, first guess at the structure, which DFT may not use (4 atoms): 14 s on 4 vCPUs (AMD EPYC).", "r²SCAN single point, 4 runs (4 atoms): from 8 s (480 k-points, light settings) to 12 s (480 k-points, spin-polarised, light settings) on 4 vCPUs (Intel Xeon), summing to 42 s.", "r²SCAN relaxation (4 atoms, 576 k-points, 6 steps): 18 s on 4 vCPUs (Intel Xeon).", "r²SCAN relaxation (4 atoms, 3,072 k-points, 6 steps): 19 s on 16 vCPUs (AMD EPYC).", "r²SCAN single point with band energies (4 atoms, 600 k-points, bands at 498 k-points): 23 s on 4 vCPUs (Intel Xeon).", "r²SCAN single point with density of states (4 atoms, 2,025 k-points): 33 s on 4 vCPUs (Intel Xeon).", "r²SCAN+SOC single point with density of states (4 atoms, 2,025 k-points): 20 s on 16 vCPUs (Intel Xeon).", "Together these used 19 vCPU-minutes."]}}